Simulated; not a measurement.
{"formula": "K4Au2SbAs", "space_group": "Amm2", "property": "spin–orbit splittings at the band edges", "method": {"name": "r²SCAN with spin–orbit coupling", "program": "dft", "known_error": "In our tests on 11 semiconductors with no atom heavier than tellurium, r²SCAN's split-off energies were typically 5% under the measured ones (in Carrier and Wei, arXiv:cond-mat/0403409), while its gaps are usually too narrow, and its spin splittings have had only one test against measurement (Sakano et al., arXiv:1205.3005)."}, "notes": ["The bands, and so the gap, were made self-consistent with spin–orbit coupling, with no atom moved.", "Coordinates of k are in the reciprocal axes of the conventional cell.", "The remaining notes are on the crystal's structure and ground state.", "The gap in r²SCAN+rVV10 is typically 20 to 30% too narrow, by our tests.", "With spin–orbit coupling a gap in r²SCAN+rVV10 is usually too narrow, so it needn't be nearer the real one than the gap without."], "structure": {"cell": {"a": 6.347, "b": 10.125, "c": 7.686}, "sites": [["K", "4d", 0, 0.1658, 0], ["K", "4e", 0.5, 0.1763, 0.3188], ["Au", "4c", 0.2638, 0, 0.6749], ["Sb", "2a", 0, 0, 0.4071], ["As", "2b", 0.5, 0, 0.9358]], "relaxed_in": "r²SCAN+rVV10", "starting_structure": "a calculated one from the Open Quantum Materials Database"}, "values": {"r²SCAN_gap_without_the_coupling_eV": 1.23, "r²SCAN_gap_with_the_coupling_eV": 1.13, "valence_top_at": "zone-boundary point k = (0, 1, 0)", "conduction_bottom_at": "near k = (0.01, 0, 0.01)", "valence_spin_splitting_meV": 0, "valence_spin_splitting_coefficient_α_eV_Å": "under 0.05", "conduction_spin_splitting_meV": 6, "conduction_spin_splitting_coefficient_α_eV_Å": 0.38}, "ground_state": {"method": "r²SCAN+rVV10", "program": "dft", "energy_above_hull_meV_per_atom": 3, "magnetic_order": "none"}, "notes_on_the_results": {"notes": ["Without the coupling, neither edge is a threefold level that lies clear of the other bands, so no split-off energy is given.", "Spins at the valence edge: the band's two branches lie within 1 meV of each other. Near the zone-boundary point k = (0, 1, 0) they have no splitting that is linear in k, or one with a coefficient under 0.05 eV Å. The fit gives about 0.025, which is too small to be resolved here.", "Spins at the conduction edge: the band's two branches lie 6.2 meV apart. The edge lies 0.011 Å⁻¹ from Γ, where time reversal makes them meet, and 1.3 meV lower than the band there. Near Γ they part by 2αk, with a linear coefficient α of 0.38 eV Å along [1 0 0] and next to nothing across it. The edge's offset is partly in a direction with less splitting, and parts the levels only as 0.008 Å⁻¹ would at the largest α. The spins keep mostly to one axis, along [0 1 0]. Their component along it makes up 100% of their squared length, with each direction of k weighted by its splitting squared. Rashba's pattern makes up 52% of the spins' squared length, with the same weights."]}, "run_times": {"this_property": ["r²SCAN single point, 2 runs (8 atoms): 14 s (36 k-points) and 24 s (150 k-points) on 4 vCPUs (Intel Xeon).", "r²SCAN single point with band energies, 2 runs (8 atoms, 36 k-points): 12 s (bands at 8 k-points) and 30 s (bands at 71 k-points) on 4 vCPUs (Intel Xeon).", "r²SCAN+SOC single point with band energies (8 atoms, 36 k-points, with a search for the band edges over many further k-points): 20 s on 16 vCPUs (AMD EPYC).", "Together these used 11 vCPU-minutes."]}}